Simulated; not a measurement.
{"material": "amorphous Co₄₅Fe₂₉P₁₇B₉", "nominal_atomic_percent": {"B": 9.0, "Co": 45.0, "Fe": 29.0, "P": 17.0}, "how_its_cells_were_made": "The learned potential PET-OMat-S 1.0 cooled 4 melts of about 100 atoms (starting temperature 2400 to 2700 K) at 65 to 74 K/ps, with its pressure corrected to DFT's, to 45% of their starting temperature, and then to 300 K in a few ps. VASP, in r²SCAN at one k-point, with collinear spin from a ferromagnetic start, then relaxed each glass's atoms and volume at 0 K. So fast a quench leaves more disorder than a real glass has, and the composition may really crystallise or unmix.", "cell": "Number 3 of 4. One cell's values scatter about the glass's.", "atoms_in_the_cell": {"B": 9, "Co": 44, "Fe": 29, "P": 17}, "structure": {"method": "A learned potential's quench, relaxed in r²SCAN by VASP.", "cubic_cell_side_angstrom": 10.212, "positions_angstrom": {"B": [[6.09, 9.37, 1.97], [8.37, 0.91, 7.13], [1.54, 8.57, 4.69], [9.49, 2.75, 9.66], [5.18, 5.48, 7.87], [5.33, 1.25, 7.57], [6.94, 5.39, 1.0], [2.71, 0.65, 0.02], [4.67, 8.94, 5.64]], "Co": [[0.89, 5.6, 2.57], [1.67, 5.18, 8.95], [7.49, 9.44, 7.9], [9.46, 1.25, 1.12], [3.46, 1.18, 8.45], [0.32, 3.59, 0.95], [4.43, 4.91, 4.88], [5.36, 4.15, 0.92], [3.97, 7.32, 4.34], [6.61, 8.22, 6.07], [6.56, 7.08, 2.1], [0.03, 2.42, 3.37], [9.99, 9.99, 8.01], [6.91, 0.73, 1.05], [9.59, 2.58, 7.54], [2.79, 8.6, 6.36], [0.29, 4.74, 6.6], [5.74, 8.8, 3.9], [2.12, 7.58, 2.92], [2.45, 9.31, 1.31], [4.56, 10.21, 0.21], [4.76, 6.89, 6.42], [6.56, 7.09, 8.18], [6.71, 0.53, 3.54], [6.78, 4.8, 9.08], [5.28, 6.37, 0.12], [9.47, 4.66, 9.17], [2.06, 2.41, 6.66], [6.38, 4.91, 6.44], [4.18, 4.5, 9.18], [7.81, 2.44, 2.9], [4.0, 3.31, 2.94], [4.4, 8.2, 2.0], [3.2, 9.53, 4.01], [8.21, 8.94, 2.24], [4.64, 3.1, 7.13], [0.34, 7.44, 9.07], [4.91, 9.27, 7.75], [7.06, 2.57, 7.11], [8.25, 1.32, 9.13], [9.98, 7.83, 4.11], [6.04, 2.77, 4.78], [3.65, 2.4, 0.44], [2.38, 6.91, 0.59]], "Fe": [[6.33, 0.41, 5.91], [1.95, 6.48, 5.14], [8.7, 9.29, 10.09], [3.06, 4.93, 6.86], [4.19, 5.81, 2.49], [3.95, 0.72, 5.97], [8.4, 6.51, 5.96], [1.04, 1.63, 9.27], [2.82, 4.63, 0.87], [1.69, 1.44, 1.61], [8.69, 9.48, 5.73], [7.82, 3.35, 0.56], [0.75, 0.23, 5.26], [0.08, 7.84, 1.49], [0.29, 8.08, 6.5], [6.42, 8.52, 0.05], [4.45, 0.63, 2.53], [0.73, 9.81, 2.92], [6.5, 4.47, 2.96], [1.88, 4.1, 4.64], [8.55, 6.13, 2.99], [3.69, 6.81, 8.45], [2.35, 9.13, 8.91], [8.25, 4.11, 4.86], [2.37, 1.54, 3.94], [6.24, 6.26, 4.46], [8.47, 1.67, 5.23], [8.21, 6.7, 0.0], [5.76, 2.5, 9.35]], "P": [[4.05, 8.19, 10.05], [8.94, 0.58, 3.31], [10.18, 5.69, 4.62], [9.05, 4.08, 2.43], [7.75, 7.9, 4.19], [0.61, 9.8, 0.21], [8.71, 7.71, 8.0], [0.26, 2.71, 5.51], [0.37, 5.83, 0.42], [5.82, 2.35, 2.03], [8.33, 4.51, 7.36], [1.85, 3.51, 2.55], [1.85, 0.26, 7.21], [2.57, 3.21, 8.64], [3.74, 2.86, 5.16], [1.74, 6.78, 7.48], [6.29, 0.35, 9.18]]}}, "density": {"method": "The volume that VASP's r²SCAN gave after the learned potential's quench.", "known_error": "Against 31 measured amorphous metals it was 3% high on average, and its root-mean-square error in a change was 9%.", "g_per_cm3": 7.54}}